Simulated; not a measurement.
{"step": "HF* → F* + H*", "face": "NiSi(111)", "about": "Part of a network of reactions for the thermal atomic layer deposition of NiSi on itself. The slab was cut from the crystal at rev-vdW-DF2's lattice (a = 5.156, b = 3.364, c = 5.600 Å), and is 8.2 Å thick, with its lowest 57% of atoms held and Ni and Si outermost. In rev-vdW-DF2 it had the lowest surface energy, by only 1 to 3%, of 39 endings of 9 low-index faces that aren't polar, each in its smallest cell, at chemical potentials midway between those of the film's equilibria with its two neighbouring solids. In rev-vdW-DF2's tests of this slab with Cl, CO and an adatom, a finer k-mesh than the energies' moved an energy of adsorption by up to 0.01 eV (0.8%), a wider cell (where the site was the same) by 0.009 eV (0.7%), and more held layers by 0.03 eV (2.3%), where the percentages are of those energies' mean size.", "method": "Plane-wave PAW DFT in our DFT code. rev-vdW-DF2 made the structures and vibrations, from starts that learned potentials proposed, and r²SCAN+rVV10, optB88-vdW and RPBE are single points on those structures. optB88-vdW is close kin to rev-vdW-DF2, so their agreement shows little, and RPBE has no dispersion, so it binds large fragments too weakly. A star marks what is adsorbed. Each fragment is alone in its cell on a clean face, where a film that grows is crowded and rough. Energies are electronic, with no zero-point energy unless they say so. The slab is Ni42Si48, with its lowest 51 atoms held, in a cell of 1.16 nm² by 22.5 Å, with a dipole correction. Its k-mesh is 2×2 shifted for structures and 3×3 shifted for energies, which are extrapolated from a Gaussian smearing of 0.2 eV. Each energy had a search for lower electronic states. rev-vdW-DF2's also tested for a magnet, and the other methods have spin only where it found one. Wavenumbers are with the slab held still, so by the reduced mass the stretch of a bond to one of its atoms is too low, by up to about half where that atom is much the lighter. Reactants and products are each at their lowest found, and apart, from runs that aren't among those timed here. Free molecules and solids were relaxed in rev-vdW-DF2 too, in cells and meshes of their own, and each method has one cutoff for them and the slab. Atoms count as bonded within 1.22 times the sum of their covalent radii plus 0.1 Å, and hollows of different stacking aren't told apart.", "search": "The learned potential PET-MAD began 18 scans and 40 guesses with the bonds half made, and refined the lowest, which it also tried at 24 other places. Another learned potential climbed from 32 copies of the lowest tops. DFT tried 3 of the lowest paths, and a lower one may exist. Moves between sites and conformers are taken to be faster than the step. One calculator jumped between all these structures, which is the likely cause of any warning on its trajectory's energy.", "known_errors": ["Against 15 barriers of small molecules on Ru, Rh, Ir and NiAl, derived from measurements (three are those of functionals that match molecular beams, one of them RPBE), the mean absolute error was 0.41 eV (46% of the mean size) in rev-vdW-DF2, 0.50 (55%) in r²SCAN+rVV10, 0.35 (39%) in optB88-vdW and 0.16 (18%) in RPBE. On average rev-vdW-DF2 put the 7 from the gas 0.56 eV (77%) too low, the 5 splittings on the surface 0.29 eV (31%) too low and the 3 recombinations 0.28 eV (22%) too high. In rev-vdW-DF2, 29 differences between them of over 0.2 eV (0.87 on average) were 58% off, and 86% had the right sign. So rev-vdW-DF2 missed our pass mark (0.2 eV and 25%, with differences under 50% off and 85% right in sign). RPBE met it. Trends between faces are barely tested. No measured case had a halogen, a precursor or a large ligand, or was on Mo or a silicide.", "A random 162 steps were searched again on PET-MAD alone, about three times as hard and from another seed. In rev-vdW-DF2 its top was over 0.1 eV lower (about 14% of a typical barrier) in 24, and that much higher in 11. Only 10 of the lower ones were converged saddles that lead to the products, and those were at most 0.5 eV lower.", "As a test of the program alone, VASP made r²SCAN+rVV10 single points on the same structures for 1099 steps of smaller fragments without spin. Its barriers differed from our DFT code's by a mean 0.004 eV (0.6% of their mean size), and by at most 0.03."], "outcome": "The top is a saddle that was converged on DFT's forces, with a negative curvature along its mode. DFT relaxations from its two sides gave the structures before and after it. Those could stop at 0.05 eV/Å, so either may be a shelf and no true minimum.", "top_above_the_reactants_eV": {"rev-vdW-DF2": 0.21, "r²SCAN+rVV10": 0.13, "optB88-vdW": 0.25, "RPBE": 0.35, "range": "0.22 eV, 94% of their mean size (0.12 eV without RPBE)"}, "top_above_the_free_molecule_eV": {"rev-vdW-DF2": -0.03, "r²SCAN+rVV10": -0.13, "optB88-vdW": -0.01, "RPBE": 0.3, "range": "0.43 eV, 366% of their mean size (0.12 eV without RPBE)", "signs": "differ, but only by RPBE's"}, "reaction_energy_eV": {"rev-vdW-DF2": -2.13, "r²SCAN+rVV10": -2.44, "optB88-vdW": -2.2, "RPBE": -2.01, "range": "0.43 eV, 20% of their mean size (0.31 eV without RPBE)", "signs": "agree"}, "rates": {"about": "By transition-state theory, at kT/h over the highest in free energy of the top and the two sides, with no tunnelling, diffusion or count of equivalent paths. Where two fragments meet, a constant is per site, and is to be multiplied by both coverages. The adsorbate's atoms vibrate harmonically on a rigid slab, with imaginary modes and those under 50 cm⁻¹ raised to that, which understates the entropy of what is loosely bound.", "°C": [200, 300, 400], "forward": {"rev-vdW-DF2_zero_point_change_to_the_top_eV": -0.09, "rev-vdW-DF2_prefactor_over_the_top_at_300_°C_per_s": "1.9e+11", "log10_rate_constant_per_s": {"rev-vdW-DF2": [10.1, 10.2, 10.4], "r²SCAN+rVV10": [10.8, 10.9, 10.9], "optB88-vdW": [9.6, 9.9, 10.1], "RPBE": [8.5, 8.9, 9.2], "range": [2.3, 2.0, 1.7], "range_without_RPBE": [1.2, 1.0, 0.8]}}, "backward": {"rev-vdW-DF2_zero_point_change_to_the_top_eV": -0.06, "rev-vdW-DF2_prefactor_over_the_top_at_300_°C_per_s": "7.0e+12", "log10_rate_constant_per_s": {"rev-vdW-DF2": [-11.4, -7.2, -4.2], "r²SCAN+rVV10": [-13.9, -9.2, -5.9], "optB88-vdW": [-12.6, -8.1, -5.0], "RPBE": [-11.7, -7.4, -4.3], "range": [2.5, 2.0, 1.7], "range_without_RPBE": [2.5, 2.0, 1.7]}}, "from_the_gas": {"about": "Of an ideal gas that is trapped at every collision, and then either leaves or takes this step, on 15 sites a nm².", "collisions_per_site_and_s_at_10_Pa": [18000.0, 16000.0, 15000.0], "log10_chance_per_collision": {"rev-vdW-DF2": [-1.6, -1.7, -1.8], "r²SCAN+rVV10": [-0.6, -0.9, -1.1], "optB88-vdW": [-1.8, -1.9, -2.0], "RPBE": [-5.1, -4.6, -4.2], "range": [4.5, 3.7, 3.1], "range_without_RPBE": [1.2, 1.0, 0.9]}}}, "in_rev-vdW-DF2": {"apart": {"HF*": "no bond to the slab", "F*": "F to 1 Si", "H*": "H to 1 Si"}, "along_the_path": {"before": {"eV_against_the_top_on_the_structures_mesh": -0.22, "parting_F1–H2_Å": 0.95, "bonded": "no bond to the slab"}, "top": {"eV_against_the_top_on_the_structures_mesh": 0.0, "parting_F1–H2_Å": 1.07, "bonded": "F to 1 Si"}, "after": {"eV_against_the_top_on_the_structures_mesh": -1.67, "parting_F1–H2_Å": 2.56, "bonded": "F to 1 Si; H to 1 Si"}}, "at_the_top": {"bonds_to_the_slab_Å": {"F1–Si(s)": [1.97]}, "own_bonds_Å": {"F1–H2": 1.07}, "bader_charge_e": -0.26, "bader_charges_e": {"F1": -0.76, "H2": 0.49}, "work_function_eV": {"clean": 4.92, "with_it": 4.87}, "largest_move_of_a_slab_atom_Å": 0.11, "wavenumbers_cm-1": "317i 110 223 555 803 1311", "structure_Å": "F1 0.00 0.00 1.57; H2 -0.97 -0.28 1.20; Si(s) 1.03 -0.15 -0.11"}}, "notes": ["No barrier was sought between the gas and its adsorbed state."], "run_times": ["a search for a fragment's poses with the learned potential PET-MAD (92 atoms): 245 s on 16 vCPUs (AMD EPYC).", "a search for a step's saddles with the learned potential PET-MAD (92 atoms): 1,754 s on 16 vCPUs (AMD EPYC).", "rev-vdW-DF2 search for a saddle and its ends in our DFT code, with the learned potential PET-MAD choosing the steps (92 atoms): 772 s on 16 vCPUs (AMD EPYC).", "rev-vdW-DF2 relaxation of a slab in our DFT code (90 atoms): 40 s on 16 vCPUs (AMD EPYC).", "rev-vdW-DF2 single point on a slab in our DFT code, with a search for lower electronic states, 3 runs (90 to 92 atoms): 17 to 386 s each on 16 vCPUs (AMD EPYC).", "r²SCAN+rVV10 single point on a slab in our DFT code, with a search for lower electronic states, 2 runs (90 to 92 atoms): 106 to 213 s each on 16 vCPUs (AMD EPYC).", "optB88-vdW single point on a slab in our DFT code, with a search for lower electronic states, 2 runs (90 to 92 atoms): 37 to 61 s each on 16 vCPUs (AMD EPYC).", "RPBE single point on a slab in our DFT code, with a search for lower electronic states, 2 runs (90 to 92 atoms): 27 to 54 s each on 16 vCPUs (AMD EPYC).", "searches for saddles and their ends with a learned potential, and not DFT (92 atoms): 22 s on one shared H100.", "rev-vdW-DF2 force constants of an adsorbate by finite differences in our DFT code (92 atoms): 231 s on 16 vCPUs (AMD EPYC)."]}